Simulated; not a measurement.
{"formula": "ZrTi3Fe2", "space_group": "P4/mmm", "property": "relaxed structure and formation energy", "method": {"name": "r²SCAN", "program": "dft", "known_error": "On magnetic metals in our tests, it missed measured formation enthalpies by 0.08 eV per atom and volumes by 2% on average. Its competing phases and elements may have used any of our builds. Put on one zero, their energies agreed within 0.13 meV per atom in nine of ten, but about one magnetic run in fifty ended in another state."}, "notes": ["A learned potential took the relaxation's first steps, and DFT finished it. No distortion of lower symmetry was looked for, except any that an order of spins or orbitals brings, so the crystal may be unstable against one.", "The hull is built from a list of measured and predicted phases of these elements, in the same method. Most of those were relaxed by a learned potential and then loosely by DFT, which in a few left the potential's cell as it was.", "In our tests the cohesive energies of 22 transition metals missed by 0.4 eV per atom on average, and a compound carries its elements' errors in proportion.", "The states at the Fermi level are averaged over about 0.1 eV.", "A label such as Ti1 counts that element's sites, in the structure's order.", "Our list of phases has no other structure of this formula, so none was compared.", "r²SCAN puts the magnetic metals Cr, Fe and Co too low in energy beside many of their compounds, so one that has been made can seem unstable, most of all where that element is among its competing phases. In our tests, the formation energies of CoSb, Co₂P, Zr₂Co, HfCo₂, FeGe, FeSi and Cr₃Si lay about 0.1 to 0.2 eV per atom above measured ones, but those of Pt's alloys with Cr or Fe (CrPt₃, FePt, FePt₃ and Fe₃Pt) lay about as far below.", "r²SCAN can give a metal moments that are too large, or that the real one lacks, and can choose the wrong order."], "structure": {"cell": {"a": 3.036, "c": 10.119}, "sites": [["Zr", "1a", 0, 0, 0], ["Ti", "1d", 0.5, 0.5, 0.5], ["Ti", "2h", 0.5, 0.5, 0.2149], ["Fe", "2g", 0, 0, 0.3521]], "relaxed_in": "r²SCAN", "before_relaxation": {"source": "a calculated one from the Alexandria database", "space_group": "P4/mmm", "cell": {"a": 2.999, "c": 10.121}, "sites": [["Zr", "1a", 0, 0, 0], ["Ti", "1d", 0.5, 0.5, 0.5], ["Ti", "2h", 0.5, 0.5, 0.2117], ["Fe", "2g", 0, 0, 0.354]]}}, "values": {"formation_energy_eV_per_atom": -0.094, "energy_above_hull_meV_per_atom": 58, "cohesive_energy_eV_per_atom": 4.94, "band_gap_eV": 0.0, "states_at_fermi_level_per_eV_per_atom": 0.91, "unenhanced_sommerfeld_coefficient_mJ_per_K2_per_mol_of_atoms": 2.15, "density_g_per_cm3": 6.17, "volume_Å3_per_atom": 15.54, "magnetic_order": "ferrimagnetic", "kind_of_order_is_decided_in_this_method": true, "net_moment_μB_per_formula_unit": 0.39, "dimensions_of_bonding": 3, "is_polar": false, "nearest_neighbours_Å": {"Ti–Fe": 2.56, "Zr–Zr": 3.04}, "neighbours": {"Zr": "4 Zr at 3.04 Å and 8 Ti at 3.06 Å [cuboctahedron]", "Ti1": "8 Fe at 2.62 Å and 6 Ti (2 at 2.88 and 4 at 3.04 Å)", "Ti2": "4 Fe at 2.56 Å, 5 Ti (1 at 2.88 and 4 at 3.04 Å) and 4 Zr at 3.06 Å", "Fe": "8 Ti (4 at 2.56 and 4 at 2.62 Å) and 5 Fe (1 at 2.99 and 4 at 3.04 Å)"}, "shortest_distances_of_other_pairs_Å": {"Zr–Fe": 3.56}, "lowest_mixture_of_other_formulas": [{"formula": "TiFe", "space_group": "Pm-3m", "share_of_atoms": 0.667, "formation_energy_eV_per_atom": -0.228, "structure_is_from": "the Materials Project"}, {"formula": "Ti", "share_of_atoms": 0.167}, {"formula": "Zr", "share_of_atoms": 0.167}], "energy_above_that_mixture_meV_per_atom": 58}, "notes_on_the_results": {"notes": ["The formation energy is relative to ω-Zr (lower in r²SCAN than its usual form), ω-Ti (lower in r²SCAN than its usual form) and ferromagnetic bcc Fe."]}, "run_times": {"relaxation_and_ground_state": ["The learned potential PET-OMat, first guess at the structure, which DFT may not use (6 atoms): 9 s on 4 vCPUs (Intel Xeon).", "r²SCAN single point, 5 runs (spin-polarised): from 26 s (6 atoms, 128 k-points) to 2.5 min (12 atoms, 256 k-points, light settings) on 4 vCPUs (Intel Xeon), summing to 5.5 min.", "r²SCAN relaxation, 4 runs (spin-polarised): from 15 s (6 atoms, 486 k-points, 6 steps) to 70 s (12 atoms, 512 k-points, 5 steps) on 16 vCPUs (Intel Xeon), summing to 2.6 min.", "r²SCAN relaxation (6 atoms, 392 k-points, 6 steps): 18 s on 4 vCPUs (Intel Xeon).", "r²SCAN single point, 15 runs: from 9 s (6 atoms, 486 k-points, light settings) to 58 s (12 atoms, 200 k-points, spin-polarised, light settings) on 4 vCPUs (Intel Xeon), summing to 6.1 min.", "r²SCAN single point, 8 runs (12 atoms, spin-polarised): from 18 s (216 k-points, light settings) to 37 s (512 k-points) on 16 vCPUs (Intel Xeon), summing to 3.8 min.", "r²SCAN single point with band energies (6 atoms, 1,024 k-points, bands at 234 k-points, spin-polarised): 22 s on 16 vCPUs (Intel Xeon).", "Together these used 2.6 vCPU-hours."]}}